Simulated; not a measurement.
{"formula": "Ba4FeTa10O30", "space_group": "Imm2", "property": "relaxed structure and formation energy", "method": {"name": "r²SCAN+U (U = 2.5 eV on Fe)", "program": "dft", "known_error": "On oxides and halides with a U in our tests, it missed measured formation enthalpies by 0.03 eV per atom and volumes by 1% on average. Its competing phases and elements may have used any of our builds. Put on one zero, their energies agreed within 0.13 meV per atom in nine of ten, but about one magnetic run in fifty ended in another state."}, "notes": ["The values with spin–orbit coupling rest on a further run, with no atom moved and the spins started along c. All the others leave it out.", "The hull is built from a list of measured and predicted phases of these elements, in the same method. Most of those were relaxed by a learned potential and then loosely by DFT, which in a few left the potential's cell as it was.", "The energies of the metals with a U, and of O₂, F₂ and Cl₂, each have a shift that is fitted to measured formation enthalpies.", "A label such as Ba1 counts that element's sites, in the structure's order.", "The formation energy is relative to bcc Ba, Fe's fitted energy, bcc Ta and O₂'s fitted energy.", "Our list of phases has no other structure of this formula, so none was compared.", "The relaxed crystal is itself among the listed phases, one from the Materials Project.", "In our tests on oxides, the gap in r²SCAN with a U missed measured ones by 0.5 eV on average, and was about as often too wide as too narrow.", "r²SCAN+U can choose the wrong magnetic order, or give one to a crystal that really has none."], "caution": "Some of these results are doubtful; see the notes after them.", "values": {"formation_energy_eV_per_atom": -3.267, "energy_above_hull_meV_per_atom": 12, "band_gap_eV": 2.11, "density_g_per_cm3": 7.93, "volume_Å3_per_atom": 13.46, "magnetic_order": "ferromagnetic", "kind_of_order_is_decided_in_this_method": false, "net_moment_μB_per_formula_unit": 4.0, "formation_energy_with_spin_orbit_eV_per_atom": -3.263, "band_gap_with_spin_orbit_eV": 2.09, "dimensions_of_bonding": 3, "is_polar": true, "nearest_neighbours_Å": {"Ta–O": 1.91, "Fe–O": 2.2, "Ba–O": 2.68}, "neighbours": {"Ba1": "11 O at 2.68 to 3.26 Å [4 more O at 3.39 Å]", "Ba2 and Ba3": "12 O at 2.74 to 3.21 Å [1 more O at 3.44 to 3.47 Å]", "Ba4": "9 O (3 at 2.69, 4 at 2.91 and 2 at 3.19 Å) [6 more O at 3.39 to 3.46 Å]", "Fe": "6 O (2 at 2.20 and 4 at 2.21 Å) [distorted FeO₆ trigonal prism]", "Ta1, Ta2 and Ta3": "6 O at 1.91 to 2.09 Å [TaO₆ octahedron, angles 80 to 99°]", "O1, O2 and O8": "2 Ta at 1.96 to 1.98 Å (164 to 168° apart) and 1 Ba at 2.69 to 2.97 Å", "O3, O4, O11 and O12": "2 Ta at 1.95 to 2.02 Å (138 to 147° apart) and 2 Ba at 2.68 to 3.02 Å", "O5": "2 Ta at 2.02 Å, 1 Fe at 2.20 Å and 1 Ba at 2.84 Å", "O6 and O10": "2 Ta at 1.91 to 2.09 Å (159 to 172° apart) and 2 Ba at 3.08 to 3.21 Å", "O7": "2 Ta at 1.95 Å (168° apart) and 1 Ba at 3.26 Å", "O9": "2 Ta at 1.92 and 2.07 Å and 1 Fe at 2.21 Å"}, "shortest_distances_of_other_pairs_Å": {"Fe–Ta": 3.18, "Ba–Ta": 3.55, "Ta–Ta": 3.74, "Ba–Ba": 3.91}, "lowest_mixture_of_other_formulas": [{"formula": "BaTa2O6", "space_group": "Pbam", "share_of_atoms": 0.8, "formation_energy_eV_per_atom": -3.382, "structure_is_by_analogy": true}, {"formula": "FeTa2O6", "space_group": "P4_2/mnm", "share_of_atoms": 0.2, "formation_energy_eV_per_atom": -2.867, "structure_is_from": "the Materials Project"}], "energy_above_that_mixture_meV_per_atom": 12}, "structure": {"cell": {"a": 7.808, "b": 10.221, "c": 15.185}, "sites": [["Ba", "2a", 0, 0, 0], ["Ba", "2a", 0, 0, 0.4097], ["Ba", "2b", 0, 0.5, 0.4907], ["Ba", "2b", 0, 0.5, 0.8961], ["Fe", "2a", 0, 0, 0.6798], ["Ta", "4c", 0.2507, 0, 0.2007], ["Ta", "8e", 0.2485, 0.314, 0.0724], ["Ta", "8e", 0.2499, 0.3158, 0.3247], ["O", "2a", 0, 0, 0.1833], ["O", "2b", 0, 0.5, 0.7191], ["O", "4c", 0.236, 0, 0.8721], ["O", "4c", 0.2834, 0, 0.5341], ["O", "4d", 0, 0.1416, 0.5708], ["O", "4d", 0, 0.1967, 0.8464], ["O", "4d", 0, 0.2966, 0.0784], ["O", "4d", 0, 0.3344, 0.3303], ["O", "8e", 0.2155, 0.1359, 0.7035], ["O", "8e", 0.2332, 0.2471, 0.454], ["O", "8e", 0.2226, 0.3693, 0.6076], ["O", "8e", 0.2307, 0.1299, 0.2967]], "relaxed_in": "r²SCAN+U (U = 2.5 eV on Fe)", "before_relaxation": {"source": "a calculated one from the Materials Project", "space_group": "Imm2", "cell": {"a": 7.923, "b": 10.365, "c": 15.247}, "sites": [["Ba", "2a", 0, 0, 0], ["Ba", "2a", 0, 0, 0.4106], ["Ba", "2b", 0, 0.5, 0.5021], ["Ba", "2b", 0, 0.5, 0.9009], ["Fe", "2a", 0, 0, 0.6844], ["Ta", "4c", 0.2503, 0, 0.2046], ["Ta", "8e", 0.2473, 0.3155, 0.0759], ["Ta", "8e", 0.2496, 0.3172, 0.3288], ["O", "2a", 0, 0, 0.2018], ["O", "2b", 0, 0.5, 0.7084], ["O", "4c", 0.2546, 0, 0.8765], ["O", "4c", 0.272, 0, 0.5349], ["O", "4d", 0, 0.1495, 0.573], ["O", "4d", 0, 0.1767, 0.8484], ["O", "4d", 0, 0.3123, 0.0819], ["O", "4d", 0, 0.3209, 0.3302], ["O", "8e", 0.2159, 0.1351, 0.7061], ["O", "8e", 0.2405, 0.2477, 0.4565], ["O", "8e", 0.2408, 0.3692, 0.61], ["O", "8e", 0.25, 0.1307, 0.3002]]}}, "notes_on_the_results": {"notes": ["DFT reaches this structure both by itself and after a learned potential has taken the relaxation's first steps. No distortion of lower symmetry was looked for, except any that an order of spins or orbitals brings, so the crystal may be unstable against one.", "Through its 9 to 12 O, each Ba shares faces with 2 Ba and 2 to 4 Ta, edges with 0 to 2 Ba, 0 to 1 Fe and 4 to 8 Ta, and corners with 0 to 2 Ba and 0 to 4 Ta. Through its 6 O, Fe shares edges with 1 Ba and 4 Ta, and corners with 4 Ta. Through its 6 O, Ta1 shares faces with 2 Ba, edges with 2 Ba, and corners with 6 Ta (Ta–O–Ta 144 to 165°). Through its 6 O, Ta2 shares a face with 1 Ba, edges with 2 Ba and 1 Fe, and corners with 1 Ba and 6 Ta (Ta–O–Ta 143 to 172°). Through its 6 O, Ta3 shares a face with 1 Ba, edges with 3 Ba, and corners with 1 Fe and 6 Ta (Ta–O–Ta 138 to 172°).", "The magnetic order is undecided, since the lowest states are too close to rank with confidence. The spins lie 7.8 Å or more apart and hardly couple, so they would be paramagnetic at all but the lowest temperatures.", "Occupations of the d shells' natural orbitals, out of 1 for each spin, with U = 2.5 eV on Fe: Fe, majority 1.00 × 2, 0.99 × 3 and minority 0.98, 0.10, 0.08, 0.05, 0.03.", "The electrons with a U may settle in several states, and this is the lowest that a search found in this cell.", "Whether the band gap is direct is left open, since the calculated cell is nearly 2 copies of a smaller one, whose bands it folds together."]}, "run_times": {"relaxation_and_ground_state": ["The learned potential PET-OMat, first guess at the structure, which DFT may not use (45 atoms): 10 s on 4 vCPUs (Intel Xeon).", "r²SCAN+U single point, 15 runs (spin-polarised): from 9 s (45 atoms, 16 k-points, light settings) to 3.8 min (90 atoms, 48 k-points) on 16 vCPUs (AMD EPYC), summing to 12 min.", "r²SCAN+U search for the lowest filling of the orbitals, 3 runs (45 atoms, 9 k-points, spin-polarised, light settings): 77 s to 5.3 min each on 4 vCPUs (AMD EPYC), summing to 12 min.", "r²SCAN+U relaxation, 2 runs (45 atoms, spin-polarised, 6 steps): 40 s (16 k-points) and 57 s (3×3×3 k-mesh) on 16 vCPUs (AMD EPYC).", "r²SCAN+U single point (45 atoms, 16 k-points, light settings): 28 s on 4 vCPUs (AMD EPYC).", "r²SCAN+U single point with band energies, 3 runs (45 atoms, spin-polarised): from 33 s (16 k-points, bands at 11 k-points) to 2.0 min (96 k-points, bands at 24 k-points) on 16 vCPUs (AMD EPYC), summing to 4.3 min.", "r²SCAN+U+SOC single point with band energies (45 atoms, 16 k-points, bands at 11 k-points): 80 s on 16 vCPUs (AMD EPYC).", "Together these used 5.9 vCPU-hours."]}}